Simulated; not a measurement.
{"formula": "NiB2S4O16", "space_group": "C2/c", "property": "effective masses", "method": {"name": "r²SCAN+U without spin–orbit coupling or phonons, as the bare bands' conductivity masses, averaged over each edge's carriers at 300 K", "program": "The DFT code and BoltzTraP2 26.3.1"}, "notes": ["A carrier's mass is the harmonic mean over directions.", "The distance to the next band is the least at one k-point, among the states within 0.1 eV of the edge.", "A density-of-states mass is that of one band with both spins which would hold as many carriers.", "The moments are held in their order, which a real crystal may have lost at 300 K. Another order, even of nearly the same energy, can halve or double a heavy mass.", "Values are capped at 50 mₑ. A heavier mass is only rough, and the interpolation's noise can make it far too light.", "These masses can depend strongly on the U, and with the same U two codes differed by a quarter in one of our tests. Real carriers in such a crystal may hop as small polarons, which are left out.", "Coordinates of k are in the reciprocal axes of the conventional cell.", "The remaining notes are on the crystal's structure and ground state.", "In our tests on oxides of divalent Mn or Ni, the gap in r²SCAN with a U was mostly too narrow, by up to 1.8 eV.", "r²SCAN+U can choose the wrong magnetic order, or give one to a crystal that really has none."], "caution": "Some of these results are doubtful; see the notes after them.", "structure": {"cell": {"a": 17.352, "b": 5.306, "c": 14.43, "beta": 125.8}, "sites": [["Ni", "4e", 0, 0.0917, 0.25], ["B", "8f", 0.2317, 0.2249, 0.1249], ["S", "8f", 0.1308, 0.0733, 0.6685], ["S", "8f", 0.1339, 0.4149, 0.9066], ["O", "8f", 0.0753, 0.289, 0.6092], ["O", "8f", 0.0767, 0.3628, 0.3737], ["O", "8f", 0.0852, 0.1767, 0.8709], ["O", "8f", 0.0938, 0.1043, 0.21], ["O", "8f", 0.15, 0.072, 0.0923], ["O", "8f", 0.1956, 0.447, 0.8641], ["O", "8f", 0.2036, 0.4196, 0.0366], ["O", "8f", 0.2333, 0.1431, 0.7693]], "relaxed_in": "r²SCAN+U (U = 2.4 eV on Ni)", "starting_structure": "a calculated one from the Open Quantum Materials Database"}, "values": {"electron_mass_mₑ": 8.1, "electron_masses_by_direction_mₑ": {"along b": 2.7, "at 17° from the normal to the bc plane": "over 50", "at 17° from c": "over 50"}, "electron_density_of_states_mass_mₑ": 8.7, "effective_density_of_conduction_states_at_300_K_per_cm3": 6.5e+20, "conduction_bottom_at": "zone-boundary point k = (0.5, 0.5, −0.5)", "distance_to_the_next_conduction_band_of_its_spin_eV": 0.0, "distance_to_the_conduction_bottom_of_the_other_spin_eV": 2.49, "hole_mass_mₑ": 32, "hole_masses_by_direction_mₑ": {"at 2° from c": 16, "along b": "over 50", "at 2° from the normal to the bc plane": "over 50"}, "hole_density_of_states_mass_mₑ": 13, "effective_density_of_valence_states_at_300_K_per_cm3": 1.2e+21, "valence_top_at": "Γ", "distance_to_the_next_valence_band_of_its_spin_eV": 0.0, "distance_to_the_valence_top_of_the_other_spin_eV": 0.04}, "ground_state": {"method": "r²SCAN+U", "program": "dft", "energy_above_hull_meV_per_atom": 0, "magnetic_order": "ferromagnetic", "kind_of_order_is_decided_in_this_method": false}, "notes_on_the_results": {"notes": ["Electrons, whose edge lies at the zone-boundary point k = (0.5, 0.5, −0.5): 2.70 mₑ along b, 830 at 17° from the normal to the bc plane and over 18000 at 17° from c, with a harmonic mean of 8.08. Their density-of-states mass, that of one band with both spins which would hold as many carriers as all their valleys do, is 8.72 mₑ. At the edge's own wavevector, the next band of its spin lies 0.01 eV higher. Among the states within 0.1 eV of the edge, that vertical distance falls to zero. The other spin's edge lies about 2.49 eV higher.", "Holes, whose edge lies at Γ: 15.6 mₑ at 2° from c, 57 along b and 82 at 2° from the normal to the bc plane, with a harmonic mean of 31.9. Their density-of-states mass, that of one band with both spins which would hold as many carriers as all their valleys do, is 13.2 mₑ. At the edge's own wavevector, the next band of its spin lies 0.10 eV lower. Among the states within 0.1 eV of the edge, that vertical distance falls to zero. The other spin's edge lies about 0.04 eV lower.", "HSE06 puts the valence top at zone-boundary point k = (0.5, 0.5, −0.5), so the holes' masses may differ from these.", "The remaining notes are on the crystal's structure and ground state.", "The magnetic order is undecided, since the lowest states are too close to rank with confidence.", "The gap depends on the order: in r²SCAN+U and on the same k-points, another state, with opposed spins and no net moment, has a gap that is 0.12 eV wider."], "on_the_method": {"known_error": "We have no test on magnets or on bands as narrow as its electrons' and holes', whose masses depend strongly on the functional and the U, and whose real carriers often hop as small polarons."}}, "run_times": {"this_property": ["r²SCAN+U single point with band energies, 8 runs (46 atoms, 120 k-points, spin-polarised): from 32 s (bands at 12 k-points) to 2.7 min (bands at 160 k-points) on 16 vCPUs (AMD EPYC), summing to 15 min.", "BoltzTraP2, band interpolation and Boltzmann transport (46 atoms, 22 bands, 186 irreducible k-points): 7 s on 4 vCPUs (Intel Xeon).", "Together these used 4.1 vCPU-hours."]}}